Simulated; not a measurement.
{"formula": "YSc3Au4", "space_group": "R-3m", "property": "optical response and colour of a metal", "method": {"name": "r²SCAN", "program": "dft", "known_error": "In our tests on 21 metals, its reflectance near 633 nm missed the measured one by 4 percentage points in the median, but by 19 to 28 in copper, TiN and AuAl₂, and in an earlier test by 38 in VN."}, "notes": ["The spectrum is that of independent particles, without local fields or spin–orbit coupling. The free electrons' damping isn't calculated, but taken as 0.1 eV. The transitions between bands are smeared by 0.1 eV, and their lifetimes, which would smooth peaks and dips, are left out.", "A reflectance is a flat surface's at normal incidence, and the colour is that of its mirror reflection in daylight. They and ε are means over polarisations. The film is free-standing and has that mean ε, and the sunlight is AM1.5G. The sphere is far smaller than the wavelength, and a value for a range is a mean over photon energy. The dip is the lowest clear local minimum from 390 to 750 nm, and its place is only rough.", "r²SCAN puts the filled d bands of Au too high, so any transitions from them begin too low, in a true metal by some tenths of an eV.", "The lowest plasmon is taken as the first energy at which ε₁ rises through zero with an ε₂ under 2, or under 5 if that zero is sharp. The strongest peak of energy loss can lie far higher. Over 8 eV ε₁ often grazes zero, so the plasmon can be many eV wide, and another zero could have counted. Its energy hasn't been tested against measurement."], "structure": {"cell": {"a": 4.808, "c": 24.47}, "sites": [["Y", "3a", 0, 0, 0], ["Sc", "3b", 0, 0, 0.5], ["Sc", "6c", 0, 0, 0.2469], ["Au", "6c", 0, 0, 0.1265], ["Au", "6c", 0, 0, 0.3856]], "relaxed_in": "r²SCAN", "starting_structure": "a calculated one from the Alexandria database"}, "values": {"unscreened_plasma_energy_of_free_electrons_eV": 4.19, "least_unscreened_plasma_energy_over_polarisations_eV": 4.1, "polarisation_of_plasmon_and_onset": "none, as they are those of the mean ε", "lowest_plasmon_eV": 11.96, "interband_onset_eV": null, "reflectance_percent": {"450 nm": 31, "550 nm": 35, "633 nm": 52, "650 nm": 53}, "permittivity_at_633_nm": {"ε1": -3.9, "ε2": 7.2}, "dip_in_reflectance": {"wavelength_nm": 510, "reflectance_percent": 26}, "interband_ε2": {"0.5 eV": 109, "0.75 eV": 41, "1 eV": 17, "1.25 eV": 9.5, "1.5 eV": 8.2, "2 eV": 6.7, "3 eV": 7.4, "5 eV": 6.8}, "plasmonic_quality_−ε1/ε2_at_633_nm": 0.54, "colour_CIELAB": {"L*": 67, "a*": 16, "b*": 9, "C*": 18}, "sunlight_absorbed_by_an_opaque_piece_percent": 41, "daylight_through_a_10_nm_film_percent": 56, "width_of_hyperbolic_range_eV": 0.0, "absorption_of_a_small_sphere_in_water_um2_per_um3": {"400 to 700 nm": 26, "700 to 1350 nm": 8.3}, "mean_interband_ε2_from_800_to_2500_nm": 30}, "ground_state": {"method": "r²SCAN", "program": "dft", "energy_above_hull_meV_per_atom": 24, "magnetic_order": "none"}, "notes_on_the_results": {"notes": ["The free electrons' plasma energy is 4.19 eV (4.2 across c and 4.1 along c). The mean ε₁ first rises through zero at 2.30 eV, but with an ε₂ of 5.0 that is too damped to count as a plasmon. The lowest zero that is sharp, or has little loss, is the plasmon at 11.96 eV.", "Up to 8 eV, the mean ε₂ of the transitions between bands has local peaks of 9.2 at 3.5 eV and 11 at 5.7 eV. It is already over 1 at 0.3 eV, the lowest energy that is looked at, so no onset is given. A clear window, in which it stays under 1 just above the plasmon, is looked for only where the plasmon lies under 5 eV.", "At 633 nm, depending on the polarisation, it reflects 54% across c and 48% along c, a contrast of 6 points.", "Between 0.5 and 5 eV, a small sphere of it in water absorbs with its most prominent peak at 2.19 eV, where its cross-section for each volume is 38 μm² per μm³ and ε is −2.1 + 5.4i for the polarisation that absorbs most. The sphere's plasmon needs ε₁ near −3.5 and a small ε₂.", "From 4.26 eV to 4.65 eV, ε₁ is negative for one polarisation and positive for another, and that is the widest of several such stretches. But to count as hyperbolic it has to be larger in size than ε₂ in both, and no such range is 0.05 eV wide. Within that stretch it comes nearest at 4.40 eV, where ε is 2.6 + 7.8i across c and −0.95 + 8.2i along c."]}, "run_times": {"this_property": ["r²SCAN single point with independent-particle optics (8 atoms, 392 k-points, 129 bands, k·p interpolation between the k-points): 94 s on 4 vCPUs (AMD EPYC)."]}}